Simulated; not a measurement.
{"material": "amorphous SiO₂/largely crystalline HfO₂ with an oxide layer of 75% Dy and 25% Sc", "family": "dipole layers between amorphous silica and largely crystalline hafnia", "design": {"dopant": "Sc", "codopant": "Dy", "share": 75}, "added_cations_1e14_per_cm2": {"Dy": 5.44, "Sc": 1.81}, "method": "Learned potentials made this structure. NEP89 quenched the two films, and PET-MAD relaxed them, and then, with every mass set to 25 u, melted the middle of the stack at 5000 K, held it at 3200 K for 4.5 ps, cooled it to 1400 K in 9 ps and then to 100 K, and relaxed it. r²SCAN in our DFT code at 500 eV (PAW, Γ point, dipole correction) then relaxed it for up to 12 steps, towards 0.12 eV/Å. Atoms tagged 0 stayed where the potentials put them, and those tagged 2 moved as one body. The undoped stacks' and crystalline oxides' values were calculated beforehand in our DFT code, with the same PAW files. A threshold shift is the vacuum step of a blank, which is the same stack with a layer of HfO₂, less this stack's. The learned potential is poor for open 4f shells, so it melted Y in place of Dy, and only the DFT relaxation tells the two apart. There Dy is trivalent, with its 4f electrons held in the core, so their levels are left out of the gap.", "check_against_measurements": "This method missed its check: for six elements, differences between mean shifts were 0.32 V off, where 0.25 was allowed and predicting no change gives 0.44. That supports a large change's direction, and not its size. The other quantities are unchecked. Measured with Dy alone, in other stacks: about −0.25 V from a 1 nm cap, of which an unknown share reached the interface (Van Elshocht et al., Journal of Vacuum Science and Technology B 27, 209, 2009). Measured with Sc alone, in other stacks: −0.05 V for a whole film of its oxide, with fixed charge taken out (Adachi et al., ECS Transactions 11(4), 157, 2007).", "limits": "There is no silicon channel, gate metal or fixed charge, and the layer was put at the interface by hand. The potentials have no explicit long-range electrostatics. PET-MAD's energies favour large dipoles more than r²SCAN's do, so it probably exaggerates differences between layers. The slab's free faces can set its gap. The melt's height is fixed by an assumed volume for each oxide, which the added thickness mostly repeats.", "note": "This is one small glass. Its step scatters from glass to glass by 0.6 to 1.2 V, depending on the layer, so only the mean of many is a prediction. A state's shares are as our DFT code divides it among the atoms, and another division would give other shares.", "caution": "Some of these results are doubtful; see the notes after them.", "zero_of_the_shifts": "The blank only adds HfO₂ to HfO₂, which should shift nothing, yet its vacuum step lies 0.26 ± 0.05 V from that of the stack with no layer, for an unknown cause. So the zero of these shifts is unsure by about that much, and those from the blank were mostly more negative than the measured ones.", "threshold_shift_of_all_cells_V": {"mean": -0.432, "standard_error": 0.078, "cells": 127, "mean_from_the_stack_with_no_layer": -0.169}, "r2SCAN": {"vacuum_step_hafnia_less_silica_eV": -0.912, "slab_gap_eV": 4.046, "highest_filled_state_shares": {"Si": 0.0, "O": 0.95, "Hf": 0.04, "Dy": 0.01, "Sc": 0.0}, "lowest_empty_state_shares": {"Si": 0.0, "O": 0.43, "Hf": 0.55, "Dy": 0.02, "Sc": 0.0}, "threshold_shift_V": -0.596, "largest_force_left_eV_per_angstrom": 2.327, "dopants": {"Dy": {"effective_coordination_number": 5.37, "oxygen_bond_angstrom": 2.292, "share_of_its_oxygens_on_Si": 0.32, "share_of_its_oxygens_on_Hf": 0.64}, "Sc": {"effective_coordination_number": 5.29, "oxygen_bond_angstrom": 2.116, "share_of_its_oxygens_on_Si": 0.3, "share_of_its_oxygens_on_Hf": 0.5}}, "Si_O_Si_bridges": 44, "oxygens_on_one_Si": 8, "O_O_bonds": 0}, "structure_from_the_learned_potentials": {"cell_angstrom": [10.5, 10.5, 29.0], "elements": "Si O O O O O O Si O Si O O Si O Si Si O O O O O O O Si O Si Si Si O Si O O Si O Si O O O Si Si O O O O O O Si Si O O O O O O Si Si O O O O O Si Si O O O O Si O Si O Si O Hf Hf O Hf Hf Hf O O Hf Hf O O Hf Hf O Hf O O O O O O O Hf O Hf Hf O O O Hf O O O O O O Hf O O Hf O O O Hf O O O Hf O O O Hf O Hf O O O O O O O Hf Hf O Hf Hf O O O O O Dy O Sc Dy Dy O O O Dy O Dy O O O O Dy O O Sc", "tags": "00010101010100010110011010101001110000010110100111100011001011001011111012222121222122121121212221111221221122111111122222211221112121211221211111111111111111111111", "positions_angstrom": [[4.192, 7.309, 6.207], [10.113, 2.678, 6.883], [5.676, 0.878, 5.085], [2.55, 5.951, 12.236], [7.445, 2.252, 6.59], [6.465, 7.315, 12.502], [2.158, 2.069, 6.361], [6.578, 8.49, 11.408], [2.629, 6.923, 5.979], [2.153, 2.857, 12.453], [1.363, 6.406, 8.307], [2.236, 7.765, 10.422], [7.486, 5.762, 8.541], [6.693, 7.176, 8.428], [5.198, 10.013, 5.904], [8.584, 1.475, 10.362], [8.448, 8.192, 6.34], [7.714, 5.24, 10.047], [8.227, 8.488, 11.155], [10.499, 6.681, 5.94], [5.989, 3.708, 5.217], [4.006, 3.137, 9.872], [10.359, 8.25, 9.653], [3.377, 1.341, 7.157], [4.613, 0.067, 14.199], [1.363, 6.176, 6.679], [3.179, 0.758, 14.555], [5.959, 2.256, 5.967], [6.234, 9.762, 12.375], [1.162, 3.162, 7.043], [6.44, 9.789, 6.925], [0.455, 5.795, 10.648], [0.956, 7.057, 9.718], [9.609, 0.21, 10.681], [8.837, 1.728, 7.187], [5.156, 6.067, 5.847], [8.263, 9.516, 8.743], [6.666, 4.734, 7.587], [5.213, 7.354, 9.045], [0.952, 5.586, 12.186], [4.788, 8.552, 5.3], [4.895, 1.514, 11.753], [4.434, 6.454, 10.214], [4.737, 2.256, 7.067], [7.12, 0.904, 10.689], [1.644, 3.34, 8.598], [6.424, 5.077, 5.993], [6.342, 0.872, 12.106], [7.094, 1.632, 13.272], [2.18, 10.069, 14.998], [0.951, 3.995, 12.739], [8.926, 6.031, 7.858], [8.643, 1.626, 8.795], [3.774, 10.405, 6.573], [4.725, 3.074, 11.33], [7.731, 4.247, 11.363], [4.245, 7.67, 7.804], [7.83, 5.786, 5.492], [5.645, 8.588, 10.096], [1.404, 4.589, 6.356], [3.837, 8.012, 12.609], [9.172, 9.261, 10.04], [8.938, 6.659, 6.347], [8.978, 0.225, 6.575], [2.241, 1.675, 13.531], [2.813, 1.052, 8.654], [0.206, 6.677, 13.107], [2.57, 2.411, 9.553], [1.838, 2.208, 10.985], [3.384, 7.092, 11.37], [8.324, 4.961, 12.695], [8.029, 9.513, 7.133], [9.312, 2.758, 19.033], [9.472, 1.499, 23.489], [4.224, 9.332, 22.388], [0.726, 7.894, 23.912], [5.973, 1.497, 23.489], [0.577, 2.863, 17.979], [9.472, 6.748, 23.488], [4.16, 9.398, 20.239], [2.474, 8.216, 22.095], [7.722, 9.335, 22.391], [2.474, 6.745, 23.485], [4.392, 4.549, 20.193], [0.72, 5.453, 23.854], [0.723, 4.082, 22.386], [9.363, 5.052, 19.636], [7.718, 5.455, 23.861], [2.305, 10.437, 19.754], [2.785, 6.768, 18.77], [7.724, 2.648, 23.915], [0.501, 9.446, 20.28], [5.974, 2.968, 22.099], [2.5, 3.762, 18.203], [7.724, 7.897, 23.915], [4.222, 7.894, 23.914], [7.722, 4.085, 22.389], [10.445, 6.799, 19.114], [9.152, 8.249, 19.325], [5.885, 0.017, 19.586], [5.968, 9.46, 17.971], [2.473, 2.965, 22.094], [4.221, 2.644, 23.913], [0.838, 10.104, 16.53], [7.718, 0.206, 23.863], [9.461, 0.246, 21.904], [3.798, 1.903, 15.58], [1.1, 8.074, 16.346], [0.726, 2.644, 23.913], [2.469, 0.241, 21.903], [2.545, 5.183, 19.721], [5.596, 6.504, 18.143], [4.17, 7.662, 15.502], [3.737, 2.343, 17.575], [7.354, 3.867, 15.546], [9.673, 9.842, 15.492], [2.349, 9.627, 17.989], [0.724, 9.332, 22.387], [9.472, 8.22, 22.1], [5.968, 0.245, 21.903], [0.72, 0.203, 23.856], [4.223, 4.083, 22.386], [2.47, 5.491, 21.902], [7.834, 9.629, 20.276], [5.583, 2.959, 17.338], [5.973, 6.746, 23.488], [5.967, 5.494, 21.902], [6.274, 5.492, 19.73], [9.516, 10.134, 18.184], [10.404, 4.772, 17.801], [4.224, 0.203, 23.859], [7.702, 4.829, 18.108], [5.974, 8.219, 22.1], [0.866, 1.426, 19.529], [9.461, 5.495, 21.902], [7.747, 2.74, 17.534], [9.331, 0.819, 19.825], [9.473, 2.97, 22.1], [2.473, 1.496, 23.486], [10.461, 6.51, 16.828], [4.223, 5.452, 23.858], [0.713, 4.31, 20.265], [4.067, 1.172, 19.121], [7.64, 4.147, 20.395], [6.143, 3.827, 11.474], [7.017, 6.186, 16.518], [1.653, 1.513, 16.955], [5.264, 8.579, 14.044], [4.087, 8.14, 17.759], [8.495, 7.148, 13.463], [7.913, 6.749, 19.966], [9.63, 2.678, 16.467], [7.078, 8.187, 15.052], [9.384, 4.011, 14.752], [7.334, 1.393, 19.147], [6.012, 2.091, 15.068], [1.143, 5.619, 15.478], [8.626, 7.729, 17.41], [7.322, 1.056, 16.357], [8.989, 6.066, 15.364], [2.178, 7.306, 14.591], [3.614, 3.599, 12.411], [8.705, 2.937, 11.073], [8.008, 9.623, 16.452]]}, "structure_after_r2SCAN": {"cell_angstrom": [10.5, 10.5, 29.0], "elements": "Si O O O O O O Si O Si O O Si O Si Si O O O O O O O Si O Si Si Si O Si O O Si O Si O O O Si Si O O O O O O Si Si O O O O O O Si Si O O O O O Si Si O O O O Si O Si O Si O Hf Hf O Hf Hf Hf O O Hf Hf O O Hf Hf O Hf O O O O O O O Hf O Hf Hf O O O Hf O O O O O O Hf O O Hf O O O Hf O O O Hf O O O Hf O Hf O O O O O O O Hf Hf O Hf Hf O O O O O Dy O Sc Dy Dy O O O Dy O Dy O O O O Dy O O Sc", "tags": "00010101010100010110011010101001110000010110100111100011001011001011111012222121222122121121212221111221221122111111122222211221112121211221211111111111111111111111", "positions_angstrom": [[4.192, 7.309, 6.207], [10.113, 2.678, 6.883], [5.676, 0.878, 5.085], [2.364, 5.435, 11.733], [7.445, 2.252, 6.59], [6.418, 7.202, 12.524], [2.158, 2.069, 6.361], [6.584, 8.375, 11.458], [2.629, 6.923, 5.979], [1.852, 2.576, 12.417], [1.363, 6.406, 8.307], [2.125, 7.614, 10.43], [7.486, 5.762, 8.541], [6.693, 7.176, 8.428], [5.198, 10.013, 5.904], [8.48, 1.433, 10.345], [8.448, 8.192, 6.34], [7.572, 5.171, 10.029], [8.183, 8.408, 11.104], [10.499, 6.681, 5.94], [5.989, 3.708, 5.217], [3.918, 3.019, 10.024], [10.339, 8.279, 9.612], [3.377, 1.341, 7.157], [4.021, -0.483, 13.876], [1.363, 6.176, 6.679], [2.578, 0.15, 14.285], [5.959, 2.256, 5.967], [6.25, 9.662, 12.425], [1.162, 3.162, 7.043], [6.44, 9.789, 6.925], [0.148, 5.709, 10.477], [0.816, 6.996, 9.702], [9.496, 0.188, 10.732], [8.837, 1.728, 7.187], [5.156, 6.067, 5.847], [8.263, 9.516, 8.743], [6.666, 4.734, 7.587], [5.213, 7.354, 9.045], [0.728, 5.286, 11.955], [4.788, 8.552, 5.3], [4.878, 1.405, 12.006], [4.395, 6.321, 10.06], [4.737, 2.256, 7.067], [6.998, 0.85, 10.622], [1.644, 3.34, 8.598], [6.424, 5.077, 5.993], [6.374, 0.743, 12.108], [7.112, 1.509, 13.312], [1.524, 9.471, 14.63], [0.676, 3.728, 12.529], [8.926, 6.031, 7.858], [8.643, 1.626, 8.795], [3.774, 10.405, 6.573], [4.565, 2.935, 11.511], [7.524, 4.204, 11.35], [4.245, 7.67, 7.804], [7.83, 5.786, 5.492], [5.593, 8.512, 10.165], [1.404, 4.589, 6.356], [3.614, 7.427, 12.59], [9.123, 9.226, 10.06], [8.938, 6.659, 6.347], [8.978, 0.225, 6.575], [1.755, 1.275, 13.366], [2.813, 1.052, 8.654], [0.139, 6.399, 12.952], [2.5, 2.359, 9.566], [1.69, 2.001, 10.898], [3.246, 6.719, 11.197], [8.097, 4.791, 12.712], [8.029, 9.513, 7.133], [8.595, 1.914, 18.788], [8.659, 0.596, 23.149], [3.412, 8.429, 22.048], [-0.087, 6.99, 23.572], [5.16, 0.594, 23.15], [-0.166, 2.03, 17.713], [8.659, 5.845, 23.148], [3.374, 8.459, 19.839], [1.661, 7.313, 21.756], [6.909, 8.432, 22.051], [1.661, 5.842, 23.145], [3.501, 3.869, 19.81], [-0.093, 4.55, 23.515], [-0.09, 3.179, 22.046], [8.613, 4.181, 19.357], [6.905, 4.552, 23.522], [1.544, 9.592, 19.398], [1.626, 5.806, 17.912], [6.911, 1.744, 23.575], [-0.308, 8.622, 19.925], [5.161, 2.065, 21.76], [1.759, 2.921, 17.982], [6.912, 6.993, 23.576], [3.41, 6.99, 23.574], [6.909, 3.182, 22.049], [9.797, 5.884, 19.236], [8.476, 7.297, 19.195], [5.153, -0.834, 19.292], [5.262, 8.695, 17.639], [1.66, 2.062, 21.754], [3.408, 1.741, 23.574], [0.05, 9.41, 16.188], [6.906, -0.697, 23.524], [8.648, -0.657, 21.564], [3.174, 1.169, 15.456], [0.353, 7.468, 15.794], [-0.087, 1.741, 23.573], [1.656, -0.662, 21.563], [1.596, 4.432, 19.338], [4.9, 5.696, 17.845], [3.739, 7.318, 15.351], [3.094, 1.616, 17.394], [6.505, 3.424, 15.277], [8.87, 9.029, 15.057], [1.56, 8.802, 17.626], [-0.089, 8.429, 22.047], [8.659, 7.317, 21.76], [5.156, -0.658, 21.564], [-0.093, -0.7, 23.517], [3.41, 3.18, 22.047], [1.657, 4.588, 21.562], [7.087, 8.748, 19.915], [4.909, 2.288, 17.168], [5.161, 5.842, 23.148], [5.154, 4.591, 21.562], [5.492, 4.617, 19.413], [8.922, 9.537, 17.737], [9.893, 3.982, 17.622], [3.411, -0.701, 23.519], [7.1, 4.022, 17.839], [5.161, 7.315, 21.76], [0.166, 0.599, 19.275], [8.648, 4.592, 21.563], [7.033, 1.952, 17.381], [8.647, -0.044, 19.514], [8.66, 2.066, 21.76], [1.66, 0.593, 23.147], [10.606, 5.621, 16.607], [3.41, 4.548, 23.518], [-0.04, 3.335, 19.981], [3.358, 0.315, 18.844], [6.809, 3.224, 20.05], [5.935, 3.78, 11.532], [6.622, 5.534, 16.35], [0.914, 0.731, 16.639], [4.961, 8.116, 13.963], [3.417, 7.297, 17.514], [8.443, 6.953, 13.824], [7.136, 5.854, 19.717], [8.838, 1.98, 16.234], [6.575, 7.457, 15.095], [8.437, 3.24, 14.431], [6.608, 0.526, 18.87], [5.317, 1.57, 14.858], [1.331, 5.108, 15.262], [7.991, 7.081, 17.316], [6.551, 0.382, 16.077], [8.818, 5.342, 15.332], [1.874, 7.025, 14.263], [3.364, 3.242, 12.595], [8.506, 2.88, 11.08], [7.292, 8.915, 16.385]]}, "notes_on_the_results": {"known_limit": "Where our DFT code holds a lanthanide's 4f shell in the core, it uses pslibrary's PAW files with an added f projector. That projector was set by agreement with VASP, so a repeat in VASP isn't wholly independent. "}, "run_times": ["melt and quench of 2 cells with the learned potential PET-MAD, 64 runs (164 atoms): 2,870 to 5,125 s each on 4 vCPUs (AMD EPYC).", "r²SCAN relaxation in our DFT code, 128 runs (164 atoms): 122 to 1,159 s each on 16 vCPUs (AMD EPYC, Intel Xeon).", "HSE06 single point in our DFT code, 4 runs (164 atoms): 461 to 818 s each on 16 vCPUs (AMD EPYC, Intel Xeon)."]}